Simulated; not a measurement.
{"film": "amorphous InGaZnO₄ of low density (5.53 g/cm³)", "defect": "one H in an oxygen vacancy", "series": "Single H atoms in oxygen vacancies in amorphous InGaZnO₄ of low density (5.53 g/cm³), from site to site", "method": "Plane-wave PAW DFT in our DFT code, at the one k-point (¼, ¼, ¼) and at the film's own fixed lattice. r²SCAN found the structures, with the middle of a smooth cutoff at 330 eV in the searches and then at 540 eV. HSE06, DD-PBE0 and HISS are single points at those structures, at 510 eV. DD-PBE0 has 1/ε∞ = 0.292 of exact exchange, by the film's calculated ε∞, and HISS is a double range-separated hybrid. An even number of electrons was relaxed without spin, and then tested for a lower magnetic state in r²SCAN, but in the hybrids only at saddles with a narrow gap. \"HSE06, relaxed\" is no single point, but has each structure converged again in HSE06. At each charge DFT relaxed starting structures about the site, and for a full shell that stayed there a learned potential proposed more. The lowest form at the site was taken, which needn't be the lowest in the cell. Where hops were searched, it then settled, step by step, into any lower minimum that it reaches with its electrons kept, either over less than 0.2 eV or, if that minimum is no hop away, by a way no higher than its lowest hop. Values are for the settled form unless they say otherwise. Only forms with the H on metal were searched, and a hydroxyl beside trapped electrons may lie lower. Further electrons count as the defect's if a metal within 4.2 Å of the H has a good share of them, so their trap may be a new bond beside it. Some starts at −1 moved metals or an O by 1 to 3 Å to make room for one, and how fast such a form arises is unknown. The learned potential followed up only the first round of those starts, and only where that gave a new or lower form. A formation energy has the Fermi level at the conduction edge, counts O from ½O₂ and H from ½H₂ at rest, and has Kumagai and Oba's correction for a charge's images. A level (q/q′) is the Fermi level at which those charges tie. Levels are counted from the same method's conduction edge in the perfect cell, with its atoms at rest, so a negative one is in the gap and a positive one in the band. That edge is at Γ, from a 2×2×2 mesh. Electrons that spread over more than a quarter of the atoms are the band's, and give no value. Atoms' shares and charges, lengths and harmonic wavenumbers are r²SCAN's. A free energy adds the ideal gas and three modes for each atom that comes or goes, and no other change in the film's vibrations or edges. To see whether the glass itself had relaxed, each full shell's form was undone, with any missing O put back in the best of up to 25 holes. A form one hop away wasn't, and may include such a gain. It's the end of one of the lowest few hops, and others may end lower. In, Ga and Zn count as bonded to O within 2.65, 2.35 and 2.5 Å, and to H within 2.45, 2.2 and 2.25. A bond to O is broken or made if it passes that by 0.15 Å on both sides. Coordinates are in Å from the O, the vacant site, the H or the middle of two H.", "film's_making": "The film is modelled by 8 cubic, periodic and stoichiometric cells of 168 atoms, with no surface and no hydrogen of their own. A learned potential cooled each from a melt, at 10 K/ps from 1,900 to 700 K, in a swollen box that it then released, which left it less dense, with wider voids. r²SCAN relaxed the cells to zero pressure, though a cube keeps a shear stress of about 1 GPa, and aged them: it put a vacancy (neutral, and +2) or a proton at each O, or a hydride beside each metal atom, relaxed, undid that and relaxed again, and kept any form that was over 0.04 eV lower with no O–O or metal–metal bond. A wider search can still find lower ones. A sputtered or ALD film isn't made so, and its structure may differ.", "known_errors": "At 34 sites r²SCAN's search was repeated with twice the effort and another seed. Of their 60 forms, 49 kept their energy within 0.05 eV. Seven came out lower, by up to 0.4 eV (about 30% of r²SCAN's gap), and four higher, by up to 0.75. Forms in five compositions were relaxed again in cells eight times as large, in r²SCAN at the lower cutoff and with no new search. Some bare vacancies then gave their electrons to the band, and fell by 0.4 to 1.5 eV (30% of r²SCAN's gap or more), so the small cell can hold forms that a film wouldn't. They were all three neutral ones whose filled level lay within 0.3 eV of the conduction edge, three of 13 from there to 0.7, and seven of nine at +1 within 0.6, but none of 13 deeper forms. With electrons kept at the defect, 39 levels moved by 0.05 eV (root mean square; 4% of that gap), and 81 formation energies by 0.06, but 20 others, in which more than five atoms move over 0.5 Å, by 0.18 (15%). At the same structures, 16 r²SCAN levels differed in VASP by 0.04 eV, and 40 formation energies by 0.07 (root mean squares; 3 and 5% of the gap). From each method's conduction edge, 29 levels lay on average 0.57 eV higher in r²SCAN than in the RPA with G₀W₀'s edge, and 0.40 higher in HSE06 (19 and 14% of G₀W₀'s gap). DD-PBE0's and HISS's differed from the RPA's by 2 and 5% of it (root mean squares), though their gaps are 17% wider. Those tests were made before starts that rearrange the film were added at −1. With about twice the starts, that form's energy then stayed within 0.05 eV at 11 of 16 sites, fell at two, by up to 0.7 eV (about half of r²SCAN's gap), and rose at three, by up to 0.5. In cells eight times as large, 20 forms with two electrons trapped beside one H were relaxed again too. Five of the nine whose filled level lay over r²SCAN's conduction edge or within 0.3 eV of it gave them to the band, but none of 11 deeper ones. With their electrons kept, their levels moved by 0.05 eV (root mean square; 3% of r²SCAN's gap). ", "lab_check": "We found no measured thermodynamic level or formation energy of this defect in an amorphous film, so those and their trends with composition are unchecked. In crystalline ZnO, r²SCAN makes H on an O site a shallow donor, as is observed. Five of hydrogen's harmonic wavenumbers in crystalline ZnO and In₂O₃ were 5.3% from measured ones in r²SCAN (root mean square, with the stretches' anharmonicity taken out), which just misses our bar of 5%. This defect's two were 8% low and 5% high. HSE06's gap of amorphous InGaZnO₄ is 21% under measured ones, and DD-PBE0's and HISS's are 8 to 9% over.", "cell": {"atoms": "In24 Ga24 Zn24 O96", "side_Å": 13.19, "film's_density_g/cm³": 5.53}, "site": "cell 8, site 88 (InGa2), an O that was chosen at random, apart from its cell's others", "that_O_in_the_perfect_film": {"its_metals_(and_how_many_O_each_has)": "Ga at 1.82 Å (4 O), Ga at 1.83 Å (4 O), In at 2.10 Å (5 O)", "Bader_charge_e": -1.33, "electron's_potential_energy_over_the_mean_at_O_eV": -0.23, "atoms_within_3.5_Å_xyz": "O 0.00 0.00 0.00; Ga -1.71 0.43 0.49; Ga 0.60 -1.34 -1.09; In 1.07 1.57 0.89; O -1.17 2.07 1.42; O 1.23 0.33 2.54; O -2.01 -0.76 1.86; O -0.33 -1.11 -2.65; O 2.40 -1.04 -1.27; O -2.79 0.32 -0.92; O 1.71 2.17 -1.06; O 0.74 -3.01 -0.37; In -0.48 -0.69 3.27; Zn -2.21 -0.69 -2.47"}, "cell's_gap_eV": {"r²SCAN": 1.25, "HSE06": 2.37, "DD-PBE0": 3.49, "HISS": 3.29, "HSE06, relaxed": 2.42}, "calculated_static_permittivity_in_the_correction": 11.0, "charges": [{"charge": "+1", "starting_structures": "27", "hydrogen_is": "H on metal", "hydrogen": [{"nearest_O_Å": 2.641, "its_metals": "Ga at 1.72 Å (3 O), Ga at 1.72 Å (3 O), In at 2.43 Å (4 O)", "Bader_charge_e": -0.49}], "from_the_chosen_site_Å": 0.27, "film's_change": {"furthest_move": "O by 0.48 Å"}, "atoms_within_3.5_Å_xyz": "H 0.00 0.00 0.00; Ga -1.53 0.60 0.50; Ga 0.73 -1.13 -1.08; In 1.21 1.91 0.90; O -1.80 -0.60 1.83; O -0.17 -0.80 -2.61; O 1.27 0.56 2.40; O -2.57 0.56 -0.92; O 1.50 2.10 -1.11; O -0.99 2.25 1.37; O 2.49 -0.74 -1.11; O 0.86 -2.78 -0.36; Zn -2.07 -0.46 -2.51; In -0.34 -0.51 3.32", "H's_wavenumbers_cm⁻¹": [1620, 921, 676], "formation_energy_eV": {"r²SCAN": 3.81, "HSE06": 3.9, "DD-PBE0": 4.41, "HISS": 4.52, "HSE06, relaxed": 3.93}, "of_which_the_images'_correction_in_r²SCAN_eV": 0.12, "a_lower_form_one_hop_away": {"hop": "H moves among the metals", "barrier_in_r²SCAN_eV": 1.67, "formation_energy_eV": {"r²SCAN": 3.48, "HSE06": 3.6, "DD-PBE0": 4.12, "HISS": 4.33}}, "to_add_for_a_free_energy_eV": {"note": "Those two gases can't be in equilibrium together. In H₂, water sets a far lower potential for O, which wasn't calculated."}}, {"charge": "0", "starting_structures": "12, of which 7 gave electrons to the conduction band", "hydrogen_is": "H on metal", "hydrogen": [{"nearest_O_Å": 2.587, "its_metals": "Ga at 1.61 Å (3 O), In at 1.96 Å (4 O)", "Bader_charge_e": -0.46}], "trapped_electrons": {"of_the_highest_filled_level": "Ga with 3 O has 21% (and gains 0.40 e), Ga with 3 O has 17% (and gains 0.40 e)", "closest_of_those_metals": "Ga–Ga at 2.64 Å, against 3.05 in the perfect film"}, "from_the_chosen_site_Å": 0.3, "film's_change": {"furthest_move": "O by 1.37 Å", "move_over_0.5_Å": "4 O, 2 Ga and 1 Zn", "bonds_broken": "1 In–O and 2 Ga–O", "bonds_made": "1 Ga–O and 1 Zn–O"}, "trapped_electrons'_Kohn–Sham_level_eV": {"r²SCAN": -1.0, "HSE06": -1.73, "DD-PBE0": -2.76, "HISS": -2.42, "HSE06, relaxed": -1.66}, "formation_energy_eV": {"r²SCAN": 5.07, "HSE06": 4.93, "DD-PBE0": 4.98, "HISS": 5.21, "HSE06, relaxed": 4.92}}, {"charge": "−1", "starting_structures": "65, of which 22 gave electrons to the conduction band and 3 went to another place or bonding", "hydrogen_is": "H on metal", "hydrogen": [{"nearest_O_Å": 2.64, "its_metals": "Ga at 1.63 Å (3 O), In at 1.90 Å (4 O)", "Bader_charge_e": -0.45}], "trapped_electrons": {"of_the_highest_filled_level": "Ga with 3 O has 20% (and gains 0.69 e), Ga with 3 O has 16% (and gains 0.56 e)", "closest_of_those_metals": "Ga–Ga at 2.40 Å, against 3.05 in the perfect film"}, "from_the_chosen_site_Å": 0.44, "film's_change": {"furthest_move": "O by 1.39 Å", "move_over_0.5_Å": "4 O, 2 Ga and 1 Zn", "bonds_broken": "2 Ga–O", "bonds_made": "1 Ga–O and 1 Zn–O"}, "atoms_within_3.5_Å_xyz": "H 0.00 0.00 0.00; Ga -1.15 -1.13 0.25; In 0.97 1.35 0.91; O -2.43 -0.55 -0.87; O -0.19 -2.69 0.03; O 1.81 1.82 -1.00; O 1.32 0.02 2.46; O 2.46 -1.15 -0.87; O -1.76 -1.14 1.95; Ga 1.08 -2.36 -1.30; O -0.79 2.28 1.65; O 0.06 -1.52 -2.60; O -0.98 2.79 -1.34; Zn -1.86 -1.22 -2.59", "H's_wavenumbers_cm⁻¹": [1835, 858, 627], "trapped_electrons'_Kohn–Sham_level_eV": {"r²SCAN": -0.82, "HSE06": -1.54, "DD-PBE0": -2.54, "HISS": -2.17, "HSE06, relaxed": -1.53}, "formation_energy_eV": {"r²SCAN": 4.53, "HSE06": 4.13, "DD-PBE0": 3.73, "HISS": 4.07, "HSE06, relaxed": 4.09}, "of_which_the_images'_correction_in_r²SCAN_eV": 0.14, "to_add_for_a_free_energy_eV": {"note": "Those two gases can't be in equilibrium together. In H₂, water sets a far lower potential for O, which wasn't calculated."}}], "level_(+1/−1)_from_the_conduction_edge_eV": {"r²SCAN": 0.36, "HSE06": 0.11, "DD-PBE0": -0.34, "HISS": -0.22, "HSE06, relaxed": 0.08}, "that_level_with_the_lower_forms_one_hop_away_eV": {"r²SCAN": 0.53, "HSE06": 0.27, "DD-PBE0": -0.2, "HISS": -0.13}, "stable_charge_at_the_conduction_edge,_before_any_hop": {"r²SCAN": "+1", "HSE06": "+1", "DD-PBE0": "−1", "HISS": "−1", "HSE06, relaxed": "+1"}, "those_methods_agree_on_it": false, "formation_energy_of_this_site's_vacancy_with_no_H,_before_any_settling_elsewhere,_by_charge_eV": {"+2": {"r²SCAN": 4.25, "HSE06": 4.57, "DD-PBE0": 5.55, "HISS": 5.6, "HSE06, relaxed": 4.63}, "0": {"r²SCAN": 3.77, "HSE06": 3.6, "DD-PBE0": 3.69, "HISS": 4.05, "HSE06, relaxed": 3.6}}, "energy_of_filling_it_from_H₂,_for_each_H,_with_electrons_at_the_conduction_edge_eV": {"from charge 0 to +1": {"r²SCAN": 0.04, "HSE06": 0.3, "DD-PBE0": 0.72, "HISS": 0.47, "HSE06, relaxed": 0.34}, "from charge +2 to +1": {"r²SCAN": -0.44, "HSE06": -0.67, "DD-PBE0": -1.14, "HISS": -1.09, "HSE06, relaxed": -0.7}}, "notes": ["At charge −1, the film doesn't go back once the defect is undone, but in r²SCAN stays 0.18 eV over where it began."], "note_on_the_runs": "A run of rough relaxations has up to four, with the time of all and the steps of the longest.", "run_times": ["rough r²SCAN relaxations of a search, in our DFT code, 13 runs (168 atoms): 42 to 318 s each on 8 vCPUs (AMD EPYC).", "relaxations with a learned potential, and not DFT, 2 runs (168 atoms): 7 to 8 s each on one shared H100.", "rough r²SCAN relaxations of a search, in our DFT code, 34 runs (168 atoms): 211 to 2,270 s each on 4 vCPUs (AMD EPYC, Intel Xeon).", "r²SCAN relaxation and single point, in our DFT code, 5 runs (168 atoms): 185 to 510 s each on 8 vCPUs (AMD EPYC, Intel Xeon).", "single points in HSE06, DD-PBE0, HISS, with the search for lower states, in our DFT code, 2 runs (168 atoms): 39 to 68 s each on one H200.", "HSE06 relaxation and single point, in our DFT code, 2 runs (168 atoms): 23 to 33 s each on one H200.", "r²SCAN force constants by finite differences, in our DFT code, 3 runs (168 atoms): 232 to 674 s each on 8 vCPUs (AMD EPYC, Intel Xeon).", "single points in HSE06, DD-PBE0, HISS, with the search for lower states, in our DFT code, 2 runs (168 atoms): 46 to 151 s each on one H100.", "HSE06 relaxation and single point, in our DFT code, 2 runs (168 atoms): 24 to 65 s each on one H100.", "the molecule O₂ in each method, in our DFT code (2 atoms): 229 s on 8 vCPUs (AMD EPYC).", "the molecule H₂ in each method, in our DFT code (2 atoms): 53 s on one H200.", "single points in r²SCAN, HSE06, DD-PBE0, HISS, with the search for lower states, in our DFT code (168 atoms): 132 s on one H200.", "single points in HSE06, with the search for lower states, in our DFT code (168 atoms): 52 s on one H200."]}